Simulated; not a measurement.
{"formula": "Y(SeO4)F", "space_group": "C2/m", "property": "vacancy", "of": {"defect": "Y vacancy", "charge": 0}, "method": {"name": "r²SCAN supercell, relaxed in a fixed cell", "program": "dft", "known_error": "In 25 pure metals the vacancy's energy was 0.3 eV from the measured one on average and up to 1.1 eV off, and five vacancies other than O's in compounds with a gap were 0.2 to 1.1 eV too low; no alloy or metallic compound was checked, and of magnetic compounds only two oxides, whose O vacancies were 0.3 and 0.9 eV too high."}, "notes": ["It is in a supercell of 112 atoms that repeats every 12.0 Å.", "In the compound the chemical potential of Y is at most its element's, and wherever it is lower, the vacancy costs less by as much.", "Only the neutral defect was calculated, though in a crystal with a gap a charged one may cost less.", "The remaining notes are on the crystal's structure and ground state.", "The gap in r²SCAN is typically 20 to 30% too narrow, by our tests."], "caution": "Some of these results are doubtful; see the notes after them.", "structure": {"cell": {"a": 9.065, "b": 7.114, "c": 6.657, "beta": 106.1}, "sites": [["Y", "4i", 0.2053, 0, 0.1199], ["Se", "4i", 0.35, 0, 0.7188], ["O", "4i", 0.2392, 0, 0.4824], ["O", "4i", 0.469, 0, 0.2686], ["O", "8j", 0.1922, 0.3228, 0.1438], ["F", "4i", 0.0226, 0, 0.8258]], "relaxed_in": "r²SCAN", "starting_structure": "a calculated one from the Alexandria database"}, "values": {"formation_energy_with_its_atom_put_in_its_element_eV": 17.55, "the_same_with_no_atom_moved_eV": 19.08, "element_as": "hcp Y (space group P6_3/mmc, ferromagnetic in r²SCAN, unlike the real metal; the moments lower that metal by about 40 meV per Y atom)", "change_of_net_moment_muB": 1.0}, "ground_state": {"method": "r²SCAN", "program": "dft", "energy_above_hull_meV_per_atom": 0, "magnetic_order": "none"}, "notes_on_the_results": {"notes": ["Those differ slightly, which adds to the error of any difference between the runs, and can by itself fail a check.", "The energy with no atom moved is rough, since it adds the gain by relaxing as found on the relaxation's coarser k-points.", "Relaxing moves the nearest atoms: 2 F by between 0.08 Å inwards and 0.24 Å outwards; 6 O by between 1.68 Å inwards and 0.26 Å outwards. The distances that shorten by 0.4 Å or more, to under 3.6 Å, are 1 O–O from 2.83 to 1.15 Å, 1 O–Y from 4.83 to 3.57 Å, 1 O–O from 3.33 to 2.19 Å, 1 F–O from 2.67 to 2.05 Å, 1 O–O from 3.16 to 2.28 Å, 1 O–Se from 3.81 to 3.38 Å and 6 more, which may include new bonds.", "Some of its spins oppose each other, with up to 0.3 μB on one atom. The crystal's gap in r²SCAN is 5.06 eV, and the vacancy leaves 1.0 electrons in it, about 0.3 eV above the valence band, and 2.0 empty states in it, about 0.6 eV above the valence band (from 0.3 to 0.7 eV in this cell), and 1.0 empty states in it, about 1.4 eV above the valence band, and 1.0 empty states in it, about 2.1 eV above the valence band, and 1.0 empty states in it, about 2.6 eV above the valence band. Further filled levels lie up to about 0.2 eV above the valence band.", "Many real oxides, nitrides and halides trap a hole on one or two anions beside a cation's vacancy, and a functional without exact exchange tends to spread it. So such a vacancy's empty levels may lie much deeper in the gap, and nothing here shows that it is a shallow acceptor.", "The final run's finer k-points raised the vacancy's energy by 0.13 eV, which is included. A learned potential (PET-OMat) gave DFT its first guess. It also pushed the atoms around this vacancy to look for other minima, and the lowest that it reached in that way led DFT to the form that counts. Such a search can miss a still lower one. Eight further starting structures for DFT had a new bond between two of the vacancy's anions, or one anion moved into the empty site. Those gave no clearly lower form. Also relaxed: the same site from a starting structure with bonded anions, 0.26 eV higher (its largest move is F's 1.93 Å, its shortest new contact is F–O at 1.42 Å and its highest filled level lies about 0.5 eV above the valence band); the same site from a starting structure with an anion in the empty site, 0.27 eV higher (its largest move is O's 1.81 Å, its shortest new contact is O–O at 1.25 Å and its highest filled level lies about 0.5 eV above the valence band); the same site from a starting structure with an anion in the empty site, 0.83 eV higher (its largest move is O's 2.08 Å, its shortest new contact is O–O at 1.30 Å and its highest filled level lies about 0.6 eV above the valence band); the same site from its first guess, 0.83 eV higher; the same site from a starting structure with an anion in the empty site, 1.17 eV higher; the same site from a starting structure with bonded anions, 1.60 eV higher; the same site from a starting structure with bonded anions, 2.87 eV higher."]}, "run_times": {"this_property": ["The learned potential PET-OMat, relaxations of a supercell with a vacancy (111 atoms, 1 defect position): 6.6 min on 16 vCPUs (AMD EPYC).", "r²SCAN relaxation in a fixed cell, 23 runs (4 k-points): from 42 s (112 atoms, 6 steps) to 7.1 min (111 atoms, spin-polarised, 24 steps) on 16 vCPUs (AMD EPYC), summing to 49 min.", "r²SCAN single point, 29 runs (111 atoms, spin-polarised): from 35 s to 3.0 min (both of those: 4 k-points) on 16 vCPUs (AMD EPYC), summing to 32 min.", "r²SCAN single point, 2 runs (14 atoms): 8 s (32 k-points) and 12 s (96 k-points) on 4 vCPUs (AMD EPYC).", "r²SCAN single point (111 atoms, 4 k-points, spin-polarised): 3.8 min on 16 vCPUs (AMD EPYC).", "Together these used 24 vCPU-hours.", "Its runs, timed or not, include those on the perfect crystal, but not any shared ones behind its element's energy."]}}